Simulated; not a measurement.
{"formula": "Nb3Br8", "space_group": "R-3m", "property": "the optical frequencies, with the atoms that move in each", "method": {"name": "lattice dynamics at Γ, starting from the crystal as relaxed in LDA", "program": "our DFT code", "run_in": "LDA", "as_run": ["Our DFT code calculated the vibrations at Γ by perturbation theory in LDA, for the relaxed crystal."], "in_general": "The harmonic frequencies at the zone centre of the primitive cell are calculated in the ground state's own method and magnetic order, for a metal or an insulator. They leave out the longitudinal shift, anharmonicity and the rest of the zone, so they can't show that a crystal is stable. Against 15 or more crystals' measurements, r²SCAN's and HSE06's highest frequency was typically 2 or 3% off, more if soft. Our DFT code gives the force constants, or VASP the forces on displaced atoms, from which our own scripts take them. The scripts impose the crystal's symmetry and the acoustic sum rule, and find the modes."}, "notes": ["Our DFT code calculated the vibrations at Γ by perturbation theory in LDA, for the relaxed crystal."], "structure": {"cell": {"a": 6.953, "c": 37.892}, "sites": [["Nb", "18h", 0.1361, 0.8639, 0.4157], ["Br", "6c", 0, 0, 0.2146], ["Br", "6c", 0, 0, 0.3646], ["Br", "18h", 0.163, 0.837, 0.9552], ["Br", "18h", 0.1669, 0.8331, 0.5387]], "relaxed_in": "LDA", "starting_structure": "a measured one from the Crystallography Open Database"}, "values": {"lowest_optical_vibration_at_Γ_in_cm⁻¹": 21, "highest_vibration_at_Γ_without_the_longitudinal_shift_in_cm⁻¹": 318}, "notes_on_the_results": {"notes": ["Optical vibrations at Γ in cm⁻¹, each with the element that has the largest share of its kinetic energy: 21 (×2, 67% Br), 46 (68% Br), 72 (×2, 98% Br), 73 (×2, 99% Br), 85 (×2, 91% Br), 90 (73% Br), 91 (×2, 90% Br), 93 (72% Br), 119 (×2, 83% Br), 119 (97% Br), 122 (97% Br), 123 (100% Br), 123 (×2, 84% Br), 128 (100% Br), 137 (×2, 89% Br), 138 (×2, 89% Br), 144 (94% Br), 146 (93% Br), 150 (100% Br), 150 (×2, 96% Br), 150 (×2, 95% Br), 151 (100% Br), 166 (×2, 89% Br), 167 (×2, 87% Br), 171 (95% Br), 172 (95% Br), 186 (×2, 96% Br), 186 (×2, 97% Br), 200 (85% Br), 206 (87% Br), 214 (×2, 65% Nb), 215 (×2, 64% Nb), 227 (72% Nb), 228 (72% Nb), 259 (×2, 78% Nb), 260 (×2, 77% Nb), 284 (79% Nb), 285 (80% Nb), 291 (×2, 68% Nb), 292 (×2, 68% Nb), 312 (60% Nb), 318 (60% Nb). In a polar crystal these are the transverse frequencies.", "Each element's frequency in cm⁻¹, if one of its atoms moved in every primitive cell, all in step, with the other atoms held, as a root mean square over sites and directions: Nb 230 and Br 154. The root mean square of all the frequencies at Γ, with the three acoustic ones as zero, is 178 cm⁻¹."]}, "run_times": {"this_calculation": ["Our DFT code, LDA DFPT Γ-point phonons with their ground state (22 atoms, 196 k-points): 40 min on 16 vCPUs (Intel Xeon)."]}}